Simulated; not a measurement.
{"property": "XPS core-level shifts at a defect", "host": "crystalline InGaZnO₄, with Ga and Zn ordered in rows", "formula": "InGaZnO4", "space_group": "P2/m", "defect": "Si on a site of Ga next to a vacancy of Zn", "symbol": "Si_Ga–v_Zn(-1)", "charge": -1, "series": ["Core-level shifts of Si in crystalline InGaZnO₄, with Ga and Zn ordered in rows", "Core-level shifts of the host's atoms around a guest on a site of Ga next to a vacancy of Zn in crystalline InGaZnO₄, with Ga and Zn ordered in rows"], "method": "Every value is calculated by DFT, and not measured, in the plane-wave PAW program VASP 6.6.1. The cell has 168 sites, on a lattice from r²SCAN in our DFT code, with one mean-value k-point, a cutoff of 410 eV, a finer grid for the density than usual and the PAW files Ga_d_GW, In_d, O, Si_GW and Zn. The start is the lowest state of this charge in an earlier search of many sites, shapes and spins, in r²SCAN and HSE06. Its relaxation is in the meta-GGA r²SCAN, as a closed shell. That state's bonds, charges and core levels are used to choose at most three atoms, within 5.5 Å of the defect. On that structure, r²SCAN, the screened hybrid HSE06 and the GGA PBEsol give each one's binding energy as the difference of two total energies (ΔSCF), without and with a whole core hole. Its electron leaves the cell, the valence electrons relax, and the atoms and the other core electrons are held. The hole has no spin, and there is no spin–orbit coupling. Such an energy holds a constant of the PAW file, so only its shift is given, from a reference in the same supercell. Our own code aligns each cell with the perfect one by its far atoms' core levels, and takes out the potential of a charged defect's images, as Kumagai and Oba's point charges (Phys. Rev. B 89, 195205) in the crystal's calculated static permittivity. Bader charges are from critic2, with the smooth valence density summed in the whole density's basins, so they can differ from all-electron ones. The warm-ups start from neutral atoms' density, which in a charged cell draws a harmless warning from VASP's mixer (BRMIX).", "definitions": "A positive shift is to a higher binding energy. It's that between two peaks of one sample, with one Fermi level, in the limit of few defects. A defect that moves the Fermi level also moves all the peaks together, which isn't counted. A charged defect's own potential is counted, with no screening by free carriers or by a nearby defect of the other sign. The initial-state part is from the Kohn–Sham core level in the ground state, and the screening part is the rest, which is negative where the electrons screen the hole better than at the reference. The final state is the one that an SCF with a closed shell reached, and there are no satellites, widths or intensities. Few atoms lie beside a dilute defect, so a shift doesn't show that its peak could be seen. A small v is a vacancy.", "lab_check": "This method missed its lab check, whose mark was a mean miss of 25%. On 36 shifts of a host's atom with one or two known bonds changed, r²SCAN's mean miss was 0.63 eV, or 56% of the measured shifts' mean size (59% in HSE06 and 52% in PBEsol). Of the 34 that were measured at 0.3 eV or more, it gave 33 the right sign and 1 almost no shift, but it gave the smaller shift of Si–H in silicon the wrong sign. All are lines of O, C, Si, Ge or As, so no metal's line was checked, and none was measured at a lone defect in a bulk crystal. They are of the same bond at a surface, at an interface or in a film, where its strain, screening and charge differ. Our shift was too large in 13 of the 14 where our defect was charged (mostly O–H), and too small in 15 of the 22 where it was neutral. On 6 shifts between two forms of a guest, mostly in heavily doped or implanted samples, r²SCAN's mean miss was 2.55 eV (89%), with every sign right. Most of that miss is from two shifts in SiO₂ between forms of opposite charge, which it made about 2.5 times too large.", "known_error": "In our tests in r²SCAN, a cell about twice as large moved 35 shifts at 16 charged defects by a mean 0.02 eV (1.5% of their mean size) and at most 0.08, and 12 shifts at 6 neutral ones by a mean 0.04 eV (6%) and at most 0.15, at a deep defect in silicon. A cutoff of 600 eV with harder PAW files for the light elements moved 20 shifts by a mean 0.01 eV (0.7%). Like atoms' core levels in the perfect cells differ by up to 0.04 eV, and mostly by under 0.01, so a shift of under 0.1 eV means little. Searching 61 defects again, with three times the random moves, found a lower state at 7 of their 183 stable charges (4%).", "notes": ["In our tests on a few gas molecules, the frozen core of this PAW file for Si made Si 2p shifts about 10% larger than all-electron ΔSCF's in PySCF with bonds to F or Cl, and about 20% with bonds to O."], "lines": [{"line": "Si 2p", "atom": "Si1", "which": "the defect's own Si", "neighbours_in_r²SCAN": "4 O at 1.62 to 1.68 Å", "Bader_charge_in_r²SCAN_e": 3.2, "against": "the line of Si_Ga(+1) in the same crystal", "shift_eV": {"r²SCAN": -0.81, "HSE06": -0.82, "PBEsol": -0.78}, "agreement_between_methods": "The three methods agree on the sign. They span 0.04 eV, or 5% of their mean size.", "parts_in_r²SCAN_eV": {"initial_state": -0.84, "screening": 0.03}, "alignment_and_images_included_in_r²SCAN_eV": -0.61, "reference_sites_in_r²SCAN": [{"neighbours": "4 O at 1.64 to 1.67 Å", "Bader_charge_e": 3.2}]}, {"line": "O 1s", "atom": "O3", "which": "the O whose bonds the defect changes most, or one of several such, which is on or near a site of its own, 1.6 Å from the nearest part of the defect", "neighbours_in_r²SCAN": "1 Si at 1.65 Å and 2 Zn at 2.00 to 2.04 Å", "Bader_charge_in_r²SCAN_e": -1.51, "against": "the line of O on the same kind of site in the perfect crystal", "shift_eV": {"r²SCAN": 0.32, "HSE06": 0.33, "PBEsol": 0.23}, "shift_from_the_mean_line_of_all_its_sites_eV": {"r²SCAN": 0.39, "HSE06": 0.39, "PBEsol": 0.33}, "agreement_between_methods": "The three methods agree on the sign. They span 0.10 eV, or 34% of their mean size.", "parts_in_r²SCAN_eV": {"initial_state": -0.1, "screening": 0.42}, "alignment_and_images_included_in_r²SCAN_eV": -0.32, "reference_sites_in_r²SCAN": [{"is_this_atom's": true, "share": 0.25, "neighbours": "2 Ga at 1.88 to 2.15 Å and 2 Zn at 1.97 to 1.98 Å", "Bader_charge_e": -1.3, "shift_from_the_mean_eV": 0.07}, {"share": 0.25, "neighbours": "2 Ga at 1.89 to 1.90 Å and 2 Zn at 1.99 to 2.34 Å", "Bader_charge_e": -1.3, "shift_from_the_mean_eV": 0.27}, {"share": 0.25, "neighbours": "1 Zn at 1.98 Å and 3 In at 2.15 to 2.17 Å", "Bader_charge_e": -1.28, "shift_from_the_mean_eV": -0.24}, {"share": 0.25, "neighbours": "1 Ga at 1.94 Å and 3 In at 2.21 to 2.23 Å", "Bader_charge_e": -1.3, "shift_from_the_mean_eV": -0.1}]}, {"line": "O 1s", "atom": "O8", "which": "of the O at and around the defect, the one with the largest initial-state shift, which is on or near a site of its own, 2.1 Å from the nearest part of the defect", "neighbours_in_r²SCAN": "2 Ga at 1.83 to 1.96 Å and 1 Zn at 1.91 Å", "Bader_charge_in_r²SCAN_e": -1.27, "against": "the line of O on the same kind of site in the perfect crystal", "shift_eV": {"r²SCAN": -1.1, "HSE06": -1.13, "PBEsol": -1.05}, "shift_from_the_mean_line_of_all_its_sites_eV": {"r²SCAN": -1.02, "HSE06": -1.06, "PBEsol": -0.96}, "agreement_between_methods": "The three methods agree on the sign. They span 0.08 eV, or 7% of their mean size.", "parts_in_r²SCAN_eV": {"initial_state": -1.2, "screening": 0.1}, "alignment_and_images_included_in_r²SCAN_eV": -0.31, "reference_sites_in_r²SCAN": [{"is_this_atom's": true, "share": 0.25, "neighbours": "2 Ga at 1.88 to 2.15 Å and 2 Zn at 1.97 to 1.98 Å", "Bader_charge_e": -1.3, "shift_from_the_mean_eV": 0.07}, {"share": 0.25, "neighbours": "2 Ga at 1.89 to 1.90 Å and 2 Zn at 1.99 to 2.34 Å", "Bader_charge_e": -1.3, "shift_from_the_mean_eV": 0.27}, {"share": 0.25, "neighbours": "1 Zn at 1.98 Å and 3 In at 2.15 to 2.17 Å", "Bader_charge_e": -1.28, "shift_from_the_mean_eV": -0.24}, {"share": 0.25, "neighbours": "1 Ga at 1.94 Å and 3 In at 2.21 to 2.23 Å", "Bader_charge_e": -1.3, "shift_from_the_mean_eV": -0.1}]}], "structure_in_r²SCAN": {"shape": "One Si lies on a 5-fold site of Ga, with 4 O at 1.62 to 1.68 Å. A 5-fold site of Zn is empty, 3.38 Å from the Si.", "largest_force_eV_per_Å": 0.04, "triplet_above_the_closed_shell_at_this_structure_and_k_point_eV": 2.59, "nearest_and_most_shifted_atoms": {"columns": "atom, x, y and z (Å from the defect's middle), Bader charge (e), and initial-state shift (eV; Ga 2p, O 1s, Si 2p and Zn 2p) from its own site in the perfect crystal, or for one of the defect's own atoms from its reference", "rows": ["Si1 0.868 1.447 0.108 +3.20 -0.84", "O2 1.003 -0.104 -0.343 -1.49 -0.72", "O3 2.227 2.300 -0.269 -1.51 -0.10", "O4 -0.532 2.275 -0.285 -1.49 +0.12", "O5 0.816 1.434 1.785 -1.49 +0.11", "O6 -0.804 -1.415 1.934 -1.22 -1.07", "O7 -2.651 -0.510 -0.582 -1.27 -1.18", "O8 -0.914 -3.468 -0.596 -1.27 -1.20", "O9 -0.923 -1.474 -2.635 -1.29 -0.90", "O10 0.860 1.482 -2.561 -1.30 -0.79", "Ga11 -2.540 -0.536 -2.547 +1.93 -0.66", "Ga12 -0.903 -3.347 -2.552 +1.94 -0.71", "Zn13 0.720 -0.452 -2.655 +1.34 -0.52", "Zn14 -2.438 1.331 -0.125 +1.33 -0.22", "Zn15 4.076 1.451 -0.096 +1.34 -0.02", "Ga16 2.420 -1.355 -0.166 +1.95 -0.21"]}, "references": {"Si_Ga(+1)": "One Si lies 0.30 Å from a 5-fold site of Ga, with 4 O at 1.64 to 1.67 Å."}, "primitive_cell_Å": ["6.6346 0.0248 0.0275", "-1.6479 2.8543 0.0000", "1.6985 0.9806 8.6074"], "supercell_matrix": [[-2, -3, 1], [0, 3, -1], [-1, -3, -1]], "nearest_image_Å": 13.2}, "run_times": ["r²SCAN relaxation in VASP, with core levels and a triplet's single point, 2 runs (167 to 168 atoms): 1,553 to 2,730 s each on 16 vCPUs (AMD EPYC, Intel Xeon).", "r²SCAN relaxation of the perfect cell in VASP, with core levels (168 atoms): 1,183 s on 16 vCPUs (AMD EPYC).", "r²SCAN single point in VASP, and its Bader charges in critic2, 3 runs (167 to 168 atoms): 760 to 1,052 s each on 16 vCPUs (AMD EPYC, Intel Xeon).", "r²SCAN single points without a core hole and with each, in VASP, from a semilocal warm-up, 3 runs (167 to 168 atoms): 2,365 to 3,107 s each on 16 vCPUs (AMD EPYC).", "HSE06 single point without a core hole, in VASP, from a semilocal warm-up, 3 runs (167 to 168 atoms): 2,686 to 3,777 s each on 16 vCPUs (AMD EPYC, Intel Xeon).", "HSE06 single point with a core hole, in VASP, from a semilocal warm-up, 8 runs (167 to 168 atoms): 2,734 to 4,331 s each on 16 vCPUs (AMD EPYC, Intel Xeon).", "PBEsol single points without a core hole and with each, in VASP, from a semilocal warm-up, 3 runs (167 to 168 atoms): 1,079 to 3,202 s each on 16 vCPUs (AMD EPYC, Intel Xeon).", "PBEsol single point without a core hole, in VASP, from a semilocal warm-up (168 atoms): 293 s on 16 vCPUs (AMD EPYC)."]}